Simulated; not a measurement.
{"series": "The resistivity of foreign atoms between the sites of Zr4Al3", "what_changes": "the foreign element", "about": "These values are gathered from the members' own records, and the series may have further members that aren't given here. A pair of members is compared in the methods that have both. The methods disagree on it if two put it in opposite orders, each by more than any stated margin, and it's otherwise too close to tell if one is within that margin. Signs are counted likewise. A percentage is null where the mean size is within the margin. Agreement between methods doesn't show that they're right.", "quantities": [{"quantity": "the added resistivity in the dilute limit, in µΩ·cm per at.%, as a mean over directions", "methods_and_checks": ["The cold residual resistivity of a lone relaxed defect, by plane-wave PAW DFT, with no spin–orbit coupling. This method passed its lab check on elemental metals. The main method differed from the measured residual resistivities of 67 solutes and vacancies, in 12 elemental metals, by 30% on average, where our limit for passing is 35%. The 6 vacancies were off by a factor of 1.6 on average (5 too high), and the 12 solutes in cobalt by a factor of 1.6 on average (11 too low). The worst was a magnetic solute, too low by a factor of 4.9 in r²SCAN, but within a quarter in three other functionals. The main method differed from 6 less certain values, among them Ru's only two, by a factor of 2.3 on average. We found no measurement for Rh, Ir or a compound."], "members": [{"member": "C", "r²SCAN": 46.9, "PBEsol": 39.7, "RPBE": 46.5, "LAK": 57.9}, {"member": "N", "r²SCAN": 31.5, "PBEsol": 29.6, "RPBE": 31.9, "LAK": 34.9}, {"member": "O", "r²SCAN": 19.0, "PBEsol": 19.5, "RPBE": 19.5, "LAK": 19.6}, {"member": "Cl", "note": "A host atom has moved 0.72 Å from its site, so the name says only how the defect began, and the method is less reliable for it.", "r²SCAN": 30.6, "PBEsol": 27.9, "RPBE": 30.7, "LAK": 33.5}], "agreement": {"margin": 0.1, "all methods": {"on_each_member's_sign": {"agree": 4, "disagree": 0}, "on_each_pair's_order": {"agree": 6, "disagree": 0}}, "PBEsol against r²SCAN": {"on_each_member's_sign": {"agree": 4, "disagree": 0}, "on_each_pair's_order": {"agree": 6, "disagree": 0}, "mean_difference": -2.82, "mean_absolute_difference_as_percent_of_the_mean_size": 9.6, "mean_absolute_difference_in_changes_between_members_as_percent_of_their_mean_size": 28.3}, "RPBE against r²SCAN": {"on_each_member's_sign": {"agree": 4, "disagree": 0}, "on_each_pair's_order": {"agree": 6, "disagree": 0}, "mean_difference": 0.15, "mean_absolute_difference_as_percent_of_the_mean_size": 1.1, "mean_absolute_difference_in_changes_between_members_as_percent_of_their_mean_size": 3.5}, "LAK against r²SCAN": {"on_each_member's_sign": {"agree": 4, "disagree": 0}, "on_each_pair's_order": {"agree": 6, "disagree": 0}, "mean_difference": 4.47, "mean_absolute_difference_as_percent_of_the_mean_size": 14.0, "mean_absolute_difference_in_changes_between_members_as_percent_of_their_mean_size": 37.5}}}]}